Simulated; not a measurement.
{"formula": "Fe4RhIr3", "space_group": "Pmmm", "property": "magnetocrystalline anisotropy and orbital moments", "method": {"name": "r²SCAN with spin–orbit coupling, in the projected form, by second variation, summed by tetrahedra", "program": "dft", "known_error": "On 20 ferromagnetic metals in our tests, given their measured structures and orders, it had the measured easy direction for 16 and the anisotropy constant within a factor of two for 10, but another order can reverse its sign. r²SCAN has no unique form for spins that can tilt. On 60 random magnets with small cells, in the DFT code but with smearing, older PAW data and coarser k-meshes, the spin–orbit part in its multicollinear form, which we trust less, differed from the projected form's by a median of 21%, and had the other sign for 6. In the projected form, second variation came within 10% of self-consistent runs for 56 of the 58 of those that had both."}, "notes": ["These values belong to the calculated collinear order, which may well not be the real one, and another order would have others.", "With so heavy an element, second variation can be a third off a self-consistent result.", "The anisotropy is for 0 K, and includes the dipolar energy. We haven't tested the orbital moments against measurements.", "The remaining notes are on the crystal's structure and ground state.", "r²SCAN puts the magnetic metals Cr, Fe and Co too low in energy beside many of their compounds, so one that has been made can seem unstable, most of all where that element is among its competing phases.", "r²SCAN can give a metal moments that are too large, or that the real one lacks, and can choose the wrong order."], "caution": "The crystal's structure or ground state is in some doubt; see the notes after the results.", "structure": {"cell": {"a": 2.994, "b": 4.221, "c": 8.439}, "sites": [["Fe", "1a", 0, 0, 0], ["Fe", "1c", 0, 0, 0.5], ["Fe", "2r", 0, 0.5, 0.2494], ["Rh", "1f", 0.5, 0.5, 0], ["Ir", "1h", 0.5, 0.5, 0.5], ["Ir", "2s", 0.5, 0, 0.2492]], "relaxed_in": "r²SCAN", "starting_structure": "a calculated one from the Alexandria database"}, "values": {"anisotropy_constant_MJ_per_m3": 1.46, "anisotropy_energy_meV_per_magnetic_atom": 0.24, "easy_axis": "a", "hard_axis": "c", "direction_is_clear_of_the_k_point_error": true, "orbital_moments_μB": {"spins along a": {"Fe1": 0.075, "Fe2": 0.085, "Fe3": 0.081}, "spins along b": {"Fe1": 0.085, "Fe2": 0.09, "Fe3": 0.075}}}, "ground_state": {"method": "r²SCAN", "program": "dft", "energy_above_hull_meV_per_atom": 3, "magnetic_order": "antiferromagnetic"}, "notes_on_the_results": {"notes": ["In the calculated order, spins are opposed in all of the Fe1–Fe3 pairs at 2.98 Å and in all of the Fe2–Fe3 pairs at 2.99 Å. An element's sites are numbered as they come in the structure. The real crystal's pattern can be another.", "Spin–orbit coupling is added to the collinear state by second variation. In r²SCAN the spin moments within atomic spheres are Fe1 ±3.39, Fe2 ±3.35, Fe3 ±3.37 μB.", "The easiest direction is a. Spins along b cost 0.243 meV per magnetic atom more, and along c, the hardest, 0.494. The barrier between the first two is K = 1.46 MJ/m³, to within about 0.07 from the k-points and how they are summed.", "In meV per magnetic atom, the energy along b less that along a is made of +0.240 from spin–orbit coupling in second variation with smearing, +0.002 from removing the smearing and +0.001 from the dipolar fields between the atoms (without a sample's shape). Half the change in each element's spin–orbit energy is Fe −0.008, Rh −0.082, Ir +0.340. That splits what two elements cause together equally between them, and would add up to the first part if second order were exact.", "Orbital moments are means over a site's atoms, projected on orthogonalised (Löwdin) atomic orbitals, in second variation, and positive where parallel to the atom's spin.", "The dipolar part is summed over the spin density of the run without spin–orbit coupling. It leaves out each atom's field on itself, taking an atom to be all the points that lie nearest to it.", "In its projected form, r²SCAN sees the spin density only along the direction that is being tested, so a tilt of the spins away from that direction has no exchange field.", "The finest k-mesh has 6,750 points. The directions' energies are summed on it by tetrahedra, which have no smearing but converge more slowly with the k-mesh. The density, the spin and orbital moments and the elements' shares have a Gaussian smearing of 0.1 eV. The PAW data and the cutoff, of 627 eV, are the defaults of the DFT code.", "The remaining notes are on the crystal's structure and ground state.", "The crystal's relaxation moved far from the starting structure."]}, "run_times": {"this_property": ["r²SCAN single point (16 atoms, 250 k-points, spin-polarised): 57 s on 8 vCPUs (Intel Xeon).", "NumPy and SciPy, dipolar sum over the spin density: 9 s on 8 vCPUs (Intel Xeon).", "r²SCAN single point with force-theorem magnetic anisotropy, continued from the converged state, 2 runs (16 atoms, 250 k-points, spin-polarised): 16 min (2,000-point k-mesh for the non-self-consistent bands) and 22 min (6,750-point k-mesh for the non-self-consistent bands) on 8 vCPUs (Intel Xeon).", "Together these used 5.2 vCPU-hours."]}}